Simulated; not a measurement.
{"formula": "Ba3MgSb2O9", "space_group": "P6_3/mmc", "property": "surface energy and band edges", "of": {"face": "(1 0 -1 1)", "terminations": ["BaO, with Mg at 0.37 Å beneath it as cut", "Ba2O5, with O at 0.15 Å beneath it as cut"]}, "method": {"name": "r²SCAN on a slab", "program": "dft"}, "notes": ["The cut breaks 24.5 Ba–O (2.93 to 3.00 Å), 4.5 Mg–O (2.10 Å) and 1.1 Sb–O (1.93 Å) bonds per nm², for the two new faces together.", "The slab's two sides differ, so its energy and stress are their means, and any pair of numbers is in the order of the terminations.", "The slab is bare and stoichiometric. A learned potential (PET-OMat) chose its cut.", "The values leave out spin–orbit coupling.", "The remaining notes are on the crystal's structure and ground state.", "The gap in r²SCAN is typically 20 to 30% too narrow, by our tests."], "caution": "Some of these results are doubtful; see the notes after them.", "values": {"mean_surface_energy_J_per_m2": null, "ionisation_energy_eV": null, "electron_affinity_eV": null}, "structure": {"cell": {"a": 5.859, "c": 14.459}, "sites": [["Ba", "2b", 0, 0, 0.25], ["Ba", "4f", "1/3", "2/3", 0.0891], ["Mg", "2a", 0, 0, 0], ["Sb", "4f", "1/3", "2/3", 0.6512], ["O", "6h", 0.5185, 0.037, 0.25], ["O", "12k", 0.1692, 0.3384, 0.5837]], "relaxed_in": "r²SCAN", "starting_structure": "a measured one from the Crystallography Open Database", "slab": {"atoms": 150, "thickness_A": 23.9, "surface_cell": {"a": 5.86, "b": 15.6, "gamma": 79.2}}}, "ground_state": {"method": "r²SCAN", "program": "dft", "energy_above_hull_meV_per_atom": 0, "magnetic_order": "none"}, "notes_on_the_results": {"notes": ["As cut, the slab has an electric field inside, from a polar cut or from charge that passes between its sides, and it wasn't relaxed. Another termination of this face needn't have one. Such a field tilts a slab's levels, and makes its energy depend on its thickness. So its figures are unreliable, and none is given as a value."], "on_the_method": {"known_error": "None applies, since it gives no value."}}, "run_times": {"this_property": ["The learned potential PET-OMat, first guess at the structure, which DFT may not use (30 atoms): 9 s on 4 vCPUs (AMD EPYC).", "The learned potential PET-OMat, screening and relaxations of candidate slabs, 6 runs: from 85 s (at most 128 atoms, 1 face) to 5.5 min (at most 128 atoms, 9 faces) on 16 vCPUs, summing to 20 min.", "r²SCAN relaxation in a fixed cell, 8 runs (cell with vacuum): from 33 s (60 atoms, 6 k-points, 7 steps) to 2.0 min (120 atoms, 6 k-points, 6 steps) on 16 vCPUs (AMD EPYC), summing to 9.4 min.", "r²SCAN single point, 18 runs: from 16 s (90 atoms, 3 k-points, cell with vacuum) to 14 min (150 atoms, 40 k-points, cell with vacuum) on 16 vCPUs, summing to 45 min.", "r²SCAN single point, 3 runs (30 atoms): from 30 s (40 k-points) to 39 s (48 k-points) on 4 vCPUs (AMD EPYC), summing to 1.7 min.", "r²SCAN single point with band energies, 4 runs (8 k-points, bands at 18 k-points, cell with vacuum): from 2.4 min (120 atoms) to 4.4 min (150 atoms) on 16 vCPUs (AMD EPYC), summing to 14 min.", "r²SCAN single point with band energies (30 atoms, 32 k-points, bands at 1 k-point): 17 s on 4 vCPUs (AMD EPYC).", "HSE06 single point with band energies (30 atoms, 32 k-points, bands at 1 k-point): 40 s on 16 vCPUs (AMD EPYC).", "HSE06 single point, 4 runs (cell with vacuum): from 94 s (60 atoms, 6 k-points) to 3.0 min (90 atoms, 3 k-points) on 16 vCPUs (AMD EPYC), summing to 9.0 min.", "Together these used 26 vCPU-hours.", "These runs were for 6 cuts of its faces together."]}}